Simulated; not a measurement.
{"material": "amorphous SiO₂/largely crystalline HfO₂ with an oxide layer of 75% Zr and 25% Ge", "family": "dipole layers between amorphous silica and largely crystalline hafnia", "design": {"dopant": "Zr", "codopant": "Ge", "share": 25}, "added_cations_1e14_per_cm2": {"Ge": 1.81, "Zr": 5.44}, "method": "Learned potentials made this structure. NEP89 quenched the two films, and PET-MAD relaxed them, and then, with every mass set to 25 u, melted the middle of the stack at 5000 K, held it at 3200 K for 4.5 ps, cooled it to 1400 K in 9 ps and then to 100 K, and relaxed it. r²SCAN at 500 eV (PAW, Γ point, dipole correction) then relaxed it for up to 12 steps, towards 0.12 eV/Å. Atoms tagged 0 stayed where the potentials put them, and those tagged 2 moved as one body. The undoped stacks' and crystalline oxides' values were calculated beforehand in the DFT code, with the same PAW files. A threshold shift is the vacuum step of a blank, which is the same stack with a layer of HfO₂, less this stack's.", "check_against_measurements": "This method missed its check: for six elements, differences between mean shifts were 0.32 V off, where 0.25 was allowed and predicting no change gives 0.44. That supports a large change's direction, and not its size. The other quantities are unchecked. No measured shift was compared for Ge. No measured shift was compared for Zr.", "limits": "There is no silicon channel, gate metal or fixed charge, and the layer was put at the interface by hand. The potentials have no explicit long-range electrostatics. PET-MAD's energies favour large dipoles more than r²SCAN's do, so it probably exaggerates differences between layers. The slab's free faces can set its gap. The melt's height is fixed by an assumed volume for each oxide, which the added thickness mostly repeats.", "note": "This is one small glass. Its step scatters from glass to glass by 0.6 to 1.2 V, depending on the layer, so only the mean of many is a prediction. A state's shares are as the DFT code divides it among the atoms, and another division would give other shares.", "zero_of_the_shifts": "The blank only adds HfO₂ to HfO₂, which should shift nothing, yet its vacuum step lies 0.26 ± 0.05 V from that of the stack with no layer, for an unknown cause. So the zero of these shifts is unsure by about that much, and those from the blank were mostly more negative than the measured ones. This layer's mean shift is negative from the blank and positive from the stack with no layer, so the calculation doesn't show which way it moves a threshold.", "threshold_shift_of_all_cells_V": {"mean": -0.097, "standard_error": 0.07, "cells": 127, "mean_from_the_stack_with_no_layer": 0.168}, "r2SCAN": {"vacuum_step_hafnia_less_silica_eV": -1.93, "slab_gap_eV": 4.014, "highest_filled_state_shares": {"Si": 0.01, "O": 0.95, "Hf": 0.02, "Zr": 0.01, "Ge": 0.0}, "lowest_empty_state_shares": {"Si": 0.0, "O": 0.45, "Hf": 0.54, "Zr": 0.01, "Ge": 0.0}, "threshold_shift_V": 0.089, "largest_force_left_eV_per_angstrom": 0.109, "dopants": {"Ge": {"effective_coordination_number": 3.95, "oxygen_bond_angstrom": 1.79, "share_of_its_oxygens_on_Si": 0.12, "share_of_its_oxygens_on_Hf": 0.88}, "Zr": {"effective_coordination_number": 4.88, "oxygen_bond_angstrom": 2.065, "share_of_its_oxygens_on_Si": 0.42, "share_of_its_oxygens_on_Hf": 0.58}}, "Si_O_Si_bridges": 42, "oxygens_on_one_Si": 12, "O_O_bonds": 0}, "structure_from_the_learned_potentials": {"cell_angstrom": [10.5, 10.5, 29.0], "elements": "Si O O O O Si Si O O O Si O Si O O Si Si O Si Si O O O O O O O Si O O Si O O O O O O O Si O Si Si O O Si O Si O O O O Si O O O O Si O O O Si O O Si O O Si O O Si Si Si O O O O Hf O O Hf Hf O O O O O Hf O O O O O Hf O O O Hf O O O O O O Hf O O Hf Hf Hf O O O O O Hf O O Hf Hf Hf O O Hf O O Hf O O O O Hf Hf O O Hf O Hf O Hf Hf O Hf Hf O O O Zr Zr Ge O O O O Ge O Zr O O O Zr Zr O O O O O Zr O", "tags": "111110100100100011010101010011010011110010011010100100100001111001011011112111211211121112121122212211112122121221111112222221212122112222122222111111111111111111111111", "positions_angstrom": [[8.818, 4.862, 14.564], [7.27, 1.229, 12.965], [2.742, 8.87, 9.891], [8.568, 8.426, 10.08], [5.477, 6.015, 13.163], [1.683, 9.349, 5.83], [9.119, 6.972, 9.514], [3.358, 4.165, 8.426], [4.925, 0.256, 5.588], [9.107, 5.961, 10.765], [9.61, 0.079, 6.015], [5.833, 0.377, 8.055], [4.384, 4.81, 12.99], [0.012, 7.313, 8.707], [5.95, 8.423, 5.258], [5.747, 9.278, 8.325], [7.89, 2.196, 9.899], [2.045, 2.869, 12.071], [7.364, 8.308, 6.103], [4.916, 2.392, 10.873], [2.105, 6.207, 7.674], [0.256, 4.649, 12.19], [8.967, 1.576, 5.837], [8.806, 3.276, 10.733], [4.511, 8.769, 7.379], [5.369, 8.679, 9.768], [7.072, 8.589, 7.686], [4.584, 9.181, 5.785], [8.126, 0.617, 10.276], [2.002, 10.275, 12.14], [1.116, 0.447, 8.135], [4.815, 3.665, 11.879], [8.209, 4.13, 6.527], [3.106, 8.949, 5.107], [6.844, 9.422, 11.838], [2.907, 5.32, 12.455], [6.334, 2.583, 10.094], [5.005, 0.989, 11.712], [8.014, 2.541, 6.759], [8.266, 6.064, 8.427], [8.245, 9.692, 11.019], [0.682, 6.831, 7.302], [0.907, 7.991, 6.224], [0.566, 8.338, 11.386], [6.071, 0.175, 12.591], [1.533, 2.036, 8.12], [8.77, 0.797, 13.424], [8.243, 2.182, 8.331], [1.673, 4.924, 10.135], [2.145, 10.183, 7.142], [6.48, 2.259, 6.351], [1.532, 9.485, 10.768], [10.131, 0.107, 7.572], [10.202, 5.732, 6.646], [9.931, 1.861, 13.364], [7.892, 6.78, 5.933], [8.597, 5.654, 6.877], [3.987, 2.076, 7.16], [8.492, 9.428, 5.695], [9.273, 10.121, 12.288], [1.774, 4.423, 11.698], [3.759, 6.495, 9.752], [3.185, 8.505, 19.272], [5.31, 1.259, 6.792], [0.48, 10.253, 5.136], [3.713, 2.109, 9.803], [3.064, 2.584, 8.358], [0.933, 0.041, 9.697], [4.031, 8.191, 12.007], [2.675, 5.5, 8.993], [4.001, 7.989, 10.392], [9.251, 4.59, 11.615], [8.582, 10.413, 14.807], [8.405, 4.669, 13.003], [1.973, 9.225, 22.079], [7.875, 6.082, 15.096], [4.628, 0.512, 15.756], [1.731, 4.133, 17.418], [8.972, 9.225, 22.078], [1.565, 7.947, 20.159], [3.432, 8.21, 17.29], [3.724, 8.899, 23.892], [7.782, 7.579, 18.55], [9.338, 3.622, 18.354], [1.132, 2.412, 19.693], [1.969, 1.252, 21.878], [9.044, 6.113, 19.301], [1.488, 8.428, 16.964], [1.726, 6.374, 19.003], [5.472, 3.974, 22.078], [7.024, 10.06, 20.259], [8.973, 3.977, 22.081], [5.555, 0.449, 19.174], [10.011, 7.927, 15.302], [3.722, 1.206, 23.832], [0.221, 6.458, 23.842], [3.724, 10.338, 22.361], [0.052, 4.824, 20.295], [7.223, 6.457, 23.837], [1.974, 3.977, 22.076], [1.741, 7.688, 14.006], [4.692, 10.006, 17.59], [9.682, 6.154, 17.413], [5.578, 4.224, 19.452], [0.225, 3.647, 23.891], [10.024, 7.85, 19.805], [5.472, 7.753, 23.468], [0.222, 10.34, 22.362], [0.445, 10.177, 16.446], [7.221, 3.647, 23.893], [7.295, 0.013, 17.839], [0.222, 8.901, 23.891], [8.97, 1.253, 21.881], [3.72, 4.616, 20.209], [8.393, 7.567, 16.562], [0.779, 10.024, 20.149], [3.953, 2.132, 16.677], [9.609, 2.643, 19.987], [8.703, 9.504, 19.231], [8.972, 7.753, 23.468], [8.974, 6.504, 21.884], [3.724, 6.457, 23.84], [5.472, 2.502, 23.467], [5.47, 1.252, 21.881], [0.222, 1.207, 23.834], [1.873, 4.491, 19.378], [7.221, 8.898, 23.892], [1.673, 0.54, 17.747], [5.47, 6.5, 21.884], [9.576, 1.364, 16.618], [8.973, 2.502, 23.467], [1.972, 7.754, 23.471], [9.382, 9.275, 17.32], [3.592, 0.56, 20.016], [0.223, 5.092, 22.368], [5.474, 9.224, 22.075], [3.723, 5.091, 22.366], [7.223, 1.206, 23.838], [3.193, 9.248, 13.529], [7.223, 5.089, 22.366], [1.971, 6.504, 21.887], [1.973, 2.502, 23.463], [7.224, 10.34, 22.364], [3.722, 3.648, 23.891], [6.443, 1.345, 15.706], [3.275, 0.787, 14.209], [10.388, 8.539, 13.312], [6.782, 7.454, 13.778], [1.901, 0.761, 19.486], [6.764, 8.235, 15.583], [3.058, 6.404, 16.379], [5.346, 9.86, 13.787], [9.287, 0.913, 19.31], [7.913, 0.704, 16.334], [8.581, 7.688, 13.05], [3.603, 4.006, 16.356], [4.966, 4.687, 17.681], [8.597, 3.546, 15.459], [7.346, 5.039, 20.09], [1.124, 6.716, 15.726], [1.503, 1.642, 13.563], [4.126, 4.164, 14.465], [5.954, 2.353, 19.191], [0.821, 10.182, 14.467], [1.309, 2.608, 15.292], [3.681, 9.085, 15.503], [10.312, 3.336, 16.47], [10.428, 5.142, 14.997]]}, "structure_after_r2SCAN": {"cell_angstrom": [10.5, 10.5, 29.0], "elements": "Si O O O O Si Si O O O Si O Si O O Si Si O Si Si O O O O O O O Si O O Si O O O O O O O Si O Si Si O O Si O Si O O O O Si O O O O Si O O O Si O O Si O O Si O O Si Si Si O O O O Hf O O Hf Hf O O O O O Hf O O O O O Hf O O O Hf O O O O O O Hf O O Hf Hf Hf O O O O O Hf O O Hf Hf Hf O O Hf O O Hf O O O O Hf Hf O O Hf O Hf O Hf Hf O Hf Hf O O O Zr Zr Ge O O O O Ge O Zr O O O Zr Zr O O O O O Zr O", "tags": "111110100100100011010101010011010011110010011010100100100001111001011011112111211211121112121122212211112122121221111112222221212122112222122222111111111111111111111111", "positions_angstrom": [[8.735, 4.61, 14.463], [7.254, 1.067, 12.943], [2.746, 8.784, 9.828], [8.53, 8.304, 10.082], [5.422, 5.828, 13.12], [1.683, 9.349, 5.83], [9.146, 6.896, 9.516], [3.358, 4.165, 8.426], [4.925, 0.256, 5.588], [9.178, 5.823, 10.715], [9.61, 0.079, 6.015], [5.833, 0.377, 8.055], [4.352, 4.618, 12.942], [0.012, 7.313, 8.707], [5.95, 8.423, 5.258], [5.747, 9.278, 8.325], [7.88, 2.08, 9.877], [2.037, 2.724, 11.961], [7.364, 8.308, 6.103], [4.918, 2.262, 10.827], [2.105, 6.207, 7.674], [0.244, 4.476, 12.166], [8.967, 1.576, 5.837], [8.843, 3.11, 10.705], [4.511, 8.769, 7.379], [5.375, 8.661, 9.76], [7.072, 8.589, 7.686], [4.584, 9.181, 5.785], [8.072, 0.485, 10.22], [2.045, 10.174, 12.045], [1.116, 0.447, 8.135], [4.801, 3.534, 11.81], [8.209, 4.13, 6.527], [3.106, 8.949, 5.107], [6.808, 9.283, 11.822], [2.877, 5.155, 12.453], [6.337, 2.478, 10.079], [4.996, 0.856, 11.66], [8.014, 2.541, 6.759], [8.266, 6.064, 8.427], [8.19, 9.573, 10.982], [0.682, 6.831, 7.302], [0.907, 7.991, 6.224], [0.577, 8.243, 11.31], [6.033, 0.037, 12.567], [1.533, 2.036, 8.12], [8.749, 0.601, 13.382], [8.243, 2.182, 8.331], [1.665, 4.907, 10.126], [2.145, 10.183, 7.142], [6.48, 2.259, 6.351], [1.532, 9.396, 10.694], [10.131, 0.107, 7.572], [10.202, 5.732, 6.646], [9.924, 1.648, 13.315], [7.892, 6.78, 5.933], [8.597, 5.654, 6.877], [3.987, 2.076, 7.16], [8.492, 9.428, 5.695], [9.236, 9.946, 12.233], [1.757, 4.29, 11.648], [3.802, 6.44, 9.73], [3.167, 8.085, 19.146], [5.31, 1.259, 6.792], [0.48, 10.253, 5.136], [3.71, 2.034, 9.766], [3.064, 2.584, 8.358], [0.934, -0.004, 9.679], [4.034, 8.067, 11.964], [2.675, 5.5, 8.993], [4.017, 7.934, 10.348], [9.257, 4.442, 11.55], [8.556, 10.158, 14.723], [8.348, 4.499, 12.894], [1.899, 8.768, 21.902], [7.805, 5.836, 15.002], [4.589, 0.236, 15.694], [1.674, 3.773, 17.294], [8.898, 8.768, 21.9], [1.53, 7.523, 19.989], [3.411, 7.871, 17.16], [3.65, 8.442, 23.714], [7.748, 7.202, 18.426], [9.289, 3.312, 18.186], [1.032, 2.012, 19.552], [1.895, 0.795, 21.7], [9.002, 5.705, 19.108], [1.465, 8.09, 16.868], [1.67, 5.949, 18.86], [5.398, 3.516, 21.9], [6.984, 9.626, 20.119], [8.899, 3.52, 21.903], [5.516, 0.052, 19.076], [9.985, 7.708, 15.217], [3.648, 0.749, 23.654], [0.147, 6.001, 23.665], [3.65, 9.881, 22.184], [-0.014, 4.416, 20.138], [7.149, 6.0, 23.66], [1.9, 3.52, 21.898], [1.668, 7.435, 13.896], [4.66, 9.658, 17.487], [9.657, 5.84, 17.236], [5.522, 3.835, 19.299], [0.151, 3.19, 23.713], [9.996, 7.409, 19.669], [5.398, 7.296, 23.29], [0.148, 9.883, 22.184], [0.411, 9.824, 16.308], [7.147, 3.19, 23.715], [7.279, -0.38, 17.741], [0.148, 8.444, 23.713], [8.896, 0.796, 21.703], [3.655, 4.173, 20.049], [8.347, 7.288, 16.454], [0.676, 9.613, 19.972], [3.897, 1.844, 16.612], [9.492, 2.293, 19.807], [8.717, 9.126, 19.144], [8.898, 7.296, 23.291], [8.9, 6.047, 21.706], [3.65, 6.0, 23.662], [5.398, 2.044, 23.29], [5.396, 0.795, 21.704], [0.148, 0.75, 23.656], [1.806, 4.072, 19.236], [7.147, 8.441, 23.714], [1.647, 0.17, 17.608], [5.396, 6.043, 21.706], [9.571, 1.059, 16.513], [8.898, 2.045, 23.289], [1.898, 7.297, 23.294], [9.391, 8.943, 17.255], [3.515, 0.14, 19.881], [0.149, 4.635, 22.191], [5.399, 8.766, 21.898], [3.649, 4.634, 22.189], [7.149, 0.749, 23.661], [3.109, 9.052, 13.469], [7.149, 4.632, 22.188], [1.897, 6.047, 21.709], [1.899, 2.045, 23.286], [7.15, 9.883, 22.187], [3.648, 3.191, 23.714], [6.411, 1.076, 15.711], [3.203, 0.558, 14.178], [10.325, 8.3, 13.207], [6.724, 7.26, 13.683], [1.82, 0.375, 19.352], [6.733, 8.016, 15.485], [2.998, 6.075, 16.229], [5.295, 9.729, 13.754], [9.209, 0.566, 19.15], [7.887, 0.403, 16.279], [8.533, 7.468, 12.965], [3.547, 3.704, 16.231], [4.938, 4.356, 17.546], [8.522, 3.267, 15.316], [7.31, 4.586, 19.935], [1.071, 6.427, 15.59], [1.5, 1.443, 13.419], [4.134, 3.877, 14.367], [5.888, 1.963, 19.055], [0.819, 9.911, 14.328], [1.314, 2.402, 15.151], [3.614, 8.816, 15.408], [10.268, 3.042, 16.294], [10.347, 4.873, 14.87]]}, "run_times": ["melt and quench of 2 cells with the learned potential PET-MAD, 64 runs (168 atoms): 2,061 to 4,903 s each on 4 vCPUs (AMD EPYC, Intel Xeon).", "r²SCAN relaxation, 128 runs (168 atoms): 101 to 600 s each on 16 vCPUs (AMD EPYC, Intel Xeon).", "HSE06 single point, 4 runs (168 atoms): 434 to 776 s each on 16 vCPUs (AMD EPYC, Intel Xeon)."]}